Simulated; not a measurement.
{"series": "A molecule parts over two of the surface's atoms (the proton's relay: none; the surface: amorphous Ta₂O₅ with 4.7 OH per nm²; the atoms to which its halves are drawn: Ta and O)", "what_changes": "the etchant", "about": "These values are gathered from the members' own records, and the series may have further members that aren't given here. A pair of members is compared in the methods that have both. The methods disagree on it if two put it in opposite orders, each by more than any stated margin, and it's otherwise too close to tell if one is within that margin. Signs are counted likewise. A percentage is null where the mean size is within the margin. Agreement between methods doesn't show that they're right.", "quantities": [{"quantity": "the adsorption energy, in eV", "methods_and_checks": ["Plane-wave PAW DFT on slabs in VASP 6.6.1, with no zero-point terms. A learned potential proposed the structures, r²SCAN+rVV10 converged them, and any other method is a single point on those. This sort of step hasn't been checked against measurements. Where 17 saddles from the same search were set against experiments, mostly for small molecules on silicon and metals, r²SCAN+rVV10's energy from the gas was off by 0.38 eV on average (70% of their mean size), and too low in 16. These checks, and any counts of repeated searches, are from calculations in our DFT code, another code. The quickest 26 of 28 steps that were searched afresh in both codes had the same sort of outcome, though in one a search found only a part of the path. Their r²SCAN+rVV10 barriers and other energies differed by a mean 0.018 eV (under 2%), and by at most 0.05 eV but for two reaction energies (0.13 and 0.28 eV), whose searches probably found different products. The other 2 weren't compared. RPBE has no dispersion term, so can put a state that dispersion binds, as it does a large adsorbed molecule, far too high. The methods' agreement is therefore also counted without it."], "members": [{"member": "HBr", "note": "Its own record lists a doubt.", "r²SCAN+rVV10": -0.44, "HSE06-D3(BJ)": -0.52, "rev-vdW-DF2": -0.4, "RPBE": 0.08}, {"member": "HCl", "note": "Its own record lists a doubt.", "r²SCAN+rVV10": -0.61, "HSE06-D3(BJ)": -0.61, "rev-vdW-DF2": -0.56, "RPBE": -0.18}, {"member": "HF", "note": "Its own record lists a doubt.", "r²SCAN+rVV10": -1.05, "HSE06-D3(BJ)": -0.95, "rev-vdW-DF2": -1.0, "RPBE": -0.7}], "agreement": {"margin": 0.03, "all methods but RPBE": {"on_each_member's_sign": {"agree": 3, "disagree": 0}, "on_each_pair's_order": {"agree": 3, "disagree": 0}}, "all methods": {"on_each_member's_sign": {"agree": 2, "disagree": 1}, "on_each_pair's_order": {"agree": 3, "disagree": 0}}, "HSE06-D3(BJ) against r²SCAN+rVV10": {"on_each_member's_sign": {"agree": 3, "disagree": 0}, "on_each_pair's_order": {"agree": 3, "disagree": 0}, "mean_difference": 0.00667, "mean_absolute_difference_as_percent_of_the_mean_size": 8.6, "mean_absolute_difference_in_changes_between_members_as_percent_of_their_mean_size": 29.5}, "rev-vdW-DF2 against r²SCAN+rVV10": {"on_each_member's_sign": {"agree": 3, "disagree": 0}, "on_each_pair's_order": {"agree": 3, "disagree": 0}, "mean_difference": 0.0467, "mean_absolute_difference_as_percent_of_the_mean_size": 6.7, "mean_absolute_difference_in_changes_between_members_as_percent_of_their_mean_size": 1.6}, "RPBE against r²SCAN+rVV10": {"on_each_member's_sign": {"agree": 2, "disagree": 1}, "on_each_pair's_order": {"agree": 3, "disagree": 0}, "mean_difference": 0.433, "mean_absolute_difference_as_percent_of_the_mean_size": 61.9, "mean_absolute_difference_in_changes_between_members_as_percent_of_their_mean_size": 27.9}}}, {"quantity": "the reaction energy, in eV", "methods_and_checks": ["Plane-wave PAW DFT on slabs in VASP 6.6.1, with no zero-point terms. A learned potential proposed the structures, r²SCAN+rVV10 converged them, and any other method is a single point on those. This sort of step hasn't been checked against measurements. Where 17 saddles from the same search were set against experiments, mostly for small molecules on silicon and metals, r²SCAN+rVV10's energy from the gas was off by 0.38 eV on average (70% of their mean size), and too low in 16. These checks, and any counts of repeated searches, are from calculations in our DFT code, another code. The quickest 26 of 28 steps that were searched afresh in both codes had the same sort of outcome, though in one a search found only a part of the path. Their r²SCAN+rVV10 barriers and other energies differed by a mean 0.018 eV (under 2%), and by at most 0.05 eV but for two reaction energies (0.13 and 0.28 eV), whose searches probably found different products. The other 2 weren't compared. RPBE has no dispersion term, so can put a state that dispersion binds, as it does a large adsorbed molecule, far too high. The methods' agreement is therefore also counted without it."], "members": [{"member": "HBr", "note": "Its own record lists a doubt. Its path ends as Br (held as an anion, with a Bader charge of -0.7, near the surface but with no covalent bond to it) + H (on 1 O).", "r²SCAN+rVV10": -1.01, "HSE06-D3(BJ)": -1.05, "rev-vdW-DF2": -0.91, "RPBE": -0.36}, {"member": "HCl", "note": "Its own record lists a doubt. Its path ends as Cl (held as an anion, with a Bader charge of -0.7, near the surface but with no covalent bond to it) + H (on 1 O). It's to the lowest product found, which is at another bond or site than the path. The path's own is -0.85 eV in r²SCAN+rVV10.", "r²SCAN+rVV10": -1.02, "HSE06-D3(BJ)": -0.95, "rev-vdW-DF2": -0.93, "RPBE": -0.54}, {"member": "HF", "note": "Its own record lists a doubt. Its path ends as F (on 1 Ta) + H (on 1 OH). It's to the lowest product found, which is at another bond or site than the path. The path's own is -0.75 eV in r²SCAN+rVV10. ", "r²SCAN+rVV10": -1.27, "HSE06-D3(BJ)": -1.08, "rev-vdW-DF2": -1.16, "RPBE": -0.86}], "agreement": {"margin": 0.03, "all methods but RPBE": {"on_each_member's_sign": {"agree": 3, "disagree": 0}, "on_each_pair's_order": {"agree": 1, "disagree": 0, "too_close_to_tell": 2}}, "all methods": {"on_each_member's_sign": {"agree": 3, "disagree": 0}, "on_each_pair's_order": {"agree": 1, "disagree": 1, "too_close_to_tell": 1}}, "HSE06-D3(BJ) against r²SCAN+rVV10": {"on_each_member's_sign": {"agree": 3, "disagree": 0}, "on_each_pair's_order": {"agree": 1, "disagree": 0, "too_close_to_tell": 2}, "mean_difference": 0.0733, "mean_absolute_difference_as_percent_of_the_mean_size": 9.1, "mean_absolute_difference_in_changes_between_members_as_percent_of_their_mean_size": 88.5}, "rev-vdW-DF2 against r²SCAN+rVV10": {"on_each_member's_sign": {"agree": 3, "disagree": 0}, "on_each_pair's_order": {"agree": 2, "disagree": 0, "too_close_to_tell": 1}, "mean_difference": 0.1, "mean_absolute_difference_as_percent_of_the_mean_size": 9.1, "mean_absolute_difference_in_changes_between_members_as_percent_of_their_mean_size": 7.7}, "RPBE against r²SCAN+rVV10": {"on_each_member's_sign": {"agree": 3, "disagree": 0}, "on_each_pair's_order": {"agree": 2, "disagree": 0, "too_close_to_tell": 1}, "mean_difference": 0.513, "mean_absolute_difference_as_percent_of_the_mean_size": 46.7, "mean_absolute_difference_in_changes_between_members_as_percent_of_their_mean_size": 92.3}}}]}